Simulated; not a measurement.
{"formula": "CuMgO2", "space_group": "P2_1/m", "property": "band gap", "method": {"name": "HSE06, without phonons or spin–orbit coupling", "program": "dft", "known_error": "In our tests on nine magnetic oxides of copper, HSE06's gap was always wider than the measured one, by 1.4 eV on average."}, "notes": ["Whether the gap is direct is judged in the zone of the magnetic cell, which is twice as large as the crystal's primitive cell and folds its bands.", "Excitations within a partly filled d shell can absorb light far below this gap.", "The remaining notes are on the crystal's structure and ground state.", "r²SCAN can choose the wrong magnetic order, or give one to a crystal that really has none."], "values": {"band_gap_eV": 3.53, "gap_type": "indirect", "least_direct_gap_eV": 3.57, "sizes_of_the_largest_moments_within_atomic_spheres_μB": {"Cu": 0.72, "O": 0.15}}, "structure": {"cell": {"a": 7.461, "b": 2.854, "c": 7.501, "beta": 97.56}, "sites": [["Cu", "2e", 0.0963, 0.25, 0.2126], ["Cu", "2e", 0.3102, 0.25, 0.942], ["Mg", "2e", 0.5437, 0.25, 0.6743], ["Mg", "2e", 0.8152, 0.25, 0.433], ["O", "2e", 0.022, 0.25, 0.6692], ["O", "2e", 0.3315, 0.25, 0.4583], ["O", "2e", 0.6106, 0.25, 0.2064], ["O", "2e", 0.763, 0.25, 0.8968]], "relaxed_in": "r²SCAN", "starting_structure": "a calculated one from the Alexandria database"}, "ground_state": {"method": "r²SCAN", "program": "dft", "energy_above_hull_meV_per_atom": 67, "band_gap_eV": 1.28, "magnetic_order": "antiferromagnetic"}, "notes_on_the_results": {"notes": ["The remaining notes are on the crystal's structure and ground state.", "Another structure of this formula, one from the Materials Project in space group Cmme, lies 29 meV per atom below the crystal."]}, "run_times": {"this_property": ["HSE06 single point with band energies (32 atoms, 24 k-points, bands at 7 k-points, spin-polarised): 87 s on 16 vCPUs (AMD EPYC)."]}}